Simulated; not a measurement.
{"formula": "Mg3Ir2PtIn3", "space_group": "P-62m", "property": "Bader charges", "method": {"name": "r²SCAN, with Bader's analysis of the density", "program": "our DFT code", "known_error": "In our tests on over 100 crystals, our DFT code's and VASP's mean charges of an element differed by 0.01 e in the median, and by about 0.3 e at most, in perchlorates, where our DFT code's match a calculation with all the electrons."}, "notes": ["A Bader charge is not an oxidation state: in a salt it's usually smaller, and in an alloy it also counts how the atoms share the space.", "Our own script averages the atoms' charges, and gives any maximum of the density on a bond between two like atoms of a non-metal or metalloid to those atoms.", "Electrons between the atoms, as in an electride, count as an atom's unless the density has a maximum there.", "The values leave out spin–orbit coupling."], "structure": {"cell": {"a": 7.597, "c": 3.185}, "sites": [["Mg", "3f", 0.2785, 0, 0], ["Ir", "2c", "1/3", "2/3", 0], ["Pt", "1b", 0, 0, 0.5], ["In", "3g", 0.6173, 0, 0.5]], "relaxed_in": "r²SCAN", "starting_structure": "a calculated one from the Alexandria database"}, "values": {"mean_charges_e": {"Mg": 1.59, "Ir": -1.65, "Pt": -2.32, "In": 0.29}, "mean_basin_volumes_Å3": {"Mg": 5.7, "Ir": 26.5, "Pt": 30.4, "In": 19.5}}, "ground_state": {"method": "r²SCAN", "program": "our DFT code", "energy_above_hull_meV_per_atom": 82, "magnetic_order": "none"}, "run_times": {"this_property": ["Our DFT code, r²SCAN single point with Bader charges (9 atoms, 784 k-points): 24 s on 4 vCPUs (AMD EPYC)."]}}